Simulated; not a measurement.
{"formula": "Sr6ZrO8", "space_group": "Fm-3m", "property": "barrier to an ion's migration", "of": {"ion": "O", "charge": -2, "mechanism": "vacancy", "path": "the easiest"}, "method": {"name": "r²SCAN in a supercell, on paths from nudged elastic bands in the learned potential PET-MAD", "program": "The DFT code, with UPET 0.3.1 and ASE 3.30 for the paths", "known_error": "For doubly charged ions in crystals without moments we have compared only four barriers with measurements, which plain r²SCAN missed by 0.1 to 0.3 eV, three of them too low."}, "notes": ["The barrier is the least energy, above the lowest form of one isolated vacancy, at which the hops that were found join into an endless path. The energy to make the vacancy, its binding to other defects, and zero-point motion are left out.", "The supercell has 60 atoms and repeats every 10.1 Å, with the crystal's lattice held. The vacancy is made by removing O²⁻, against a uniform background charge, so no polaron goes with it.", "The potential's own figures come from structures that the learned potential PET-MAD relaxed and DFT didn't. The potential was trained on r²SCAN, and has no notion of charge.", "Within one search, any second potential only recalculates the energies, with no atom moved, and its figures aren't given here.", "An element's sites are numbered in the order in which the structure lists them.", "The search follows a limited number of forms and hops, and can miss a lower path.", "Fixed settings of the search for hops, unless a run says otherwise: BFGS relaxes the defect's forms to 0.015 eV/Å or for 150 steps, whichever comes first. Each hop is first relaxed halfway along, in up to 5 of the roomiest ways past the atoms in between. Only hops that may bear on a barrier, and a few more, get a band, by one of those ways. Another way gets one only if its middle lies below that band's top, so a lower way can be missed. A band starts with 5 to 9 images between its ends, and has springs of 1 eV/Å² and the improved tangent. FIRE moves it to 0.3 eV/Å or for 25 steps, and then, with its top image climbing and looser limits for the others, to 0.04 eV/Å or for 80 steps. A band that passes a resting place is split there. A top image that hasn't settled is then moved on its own, by BFGS. A hop is given up if its ends relax to other places, if over 0.12 eV/Å is left on its top image, or if an atom jumps over 2.2 Å between images. In a larger cell BFGS relaxes each form and saddle to 0.01 eV/Å or for 110 steps, with a saddle kept from moving along its unstable mode, or along its band if none is found. It counts as lost there if its fastest atom's distance to one of its 4 nearest neighbours changes by over 0.3 Å. Any band still running 120 minutes into the search is stopped, and so is any relaxation at 180 minutes.", "Fixed settings of the denser bands in PET-MAD: up to 12 hops that still have no saddle, and may decide the easiest path or the barrier that was asked for, get such bands from two starts, and keep the lower. Those have 7 to 35 images between their ends, whatever number the run has set, and springs of 5 eV/Å². FIRE moves them whole for up to 250 steps, and only then do their top images climb, by BFGS. They are given up 220 minutes into the search, and in this potential the search's other two limits on time are 180 minutes longer than usual.", "Fixed settings of DFT's correction of a hop: it takes up to 10 quasi-Newton steps, which start from the potential's force constants and move no atom over 0.2 Å. They end once the next is predicted to change the energy by under 0.02 eV, or 0.06 after the last that is allowed, and that change is added. A saddle whose first forces reach 0.15 eV/Å (rms) is also tested by a step off it, if any step is left.", "The remaining notes are on the crystal's structure and ground state.", "The gap in r²SCAN is typically 20 to 30% too narrow, by our tests."], "caution": "Some of these results are doubtful; see the notes after them.", "values": {"barrier_eV": 2.13, "path_crosses_the_crystal": "in all three directions", "hops_calculated_in_DFT": [{"between": "O2 and O2", "length_Å": 4.15, "direction": "along ⟨110⟩", "saddle_above_the_lowest_form_eV": 2.13}, {"between": "O2 and O1", "length_Å": 3.61, "saddle_above_the_lowest_form_eV": 2.71}], "energy_above_the_lowest_form_eV": {"O2": 0.0, "O1": 1.29}, "neighbours_of_the_moving_ion": {"at_the_limiting_saddle": "1 Sr at 2.28 Å, 4 more Sr at 2.88 to 2.93 Å and 4 O at 3.22 to 3.49 Å", "nearest_other_atom_there": "O at 4.04 Å", "nearest_Sr_there_had_they_not_moved": "1.88 Å", "nearest_Sr_when_it_is_on_its_lattice_site": "4 at 2.57 Å"}, "by_the_learned_potential_alone": {"barrier_without_size_correction_eV": null, "energies_along_the_limiting_hop_without_size_correction_eV": [0.0, 0.63, 1.58, 2.25, 2.51, 2.27, 1.6, 0.64, 0.01], "limiting_hop_bows_by_Å": 0.4}}, "structure": {"cell": {"a": 10.145}, "sites": [["Sr", "24d", 0, 0.25, 0.25], ["Zr", "4a", 0, 0, 0], ["O", "8c", 0.25, 0.25, 0.25], ["O", "24e", 0.211, 0, 0]], "relaxed_in": "r²SCAN", "starting_structure": "a calculated one from the Alexandria database"}, "ground_state": {"method": "r²SCAN", "program": "dft", "energy_above_hull_meV_per_atom": 19, "magnetic_order": "none"}, "notes_on_the_results": {"notes": ["As the potential relaxes it in this supercell, without DFT, the vacancy is lowest at O2. It is 0.40 eV higher at O1.", "The path also needs 1 other kind of hop, with a lower saddle, which this calculation left to the potential.", "The barrier isn't corrected for the strain between the defect and its periodic copies, which is often worth 0.1 eV. The potential's correction, from a cell of 240 atoms (17.6 Å), wasn't applied, since the potential misses r²SCAN's energy for a form or saddle here by over 0.2 eV. With the larger cell's energies, the potential's own barrier would go from 2.51 to 1.97 eV. No elastic band was run there, and its forms and saddles were only relaxed again, so one of them may have turned into another. By a sum over point charges, the charge's interaction with its copies makes the barrier too high by about 0.8 eV divided by the static permittivity, which wasn't calculated.", "On the potential's vacancy and saddle, r²SCAN found forces of 0.43 eV/Å (rms). Relaxing them in r²SCAN moved atoms by up to 0.10 Å. That took 2 steps for the vacancy and 1 step for the saddle.", "Of 6 candidate hops, the potential has a finished band for 3. With no correction for the cell's size, it has the limiting hop's top at 2.51 eV. The lowest hop that this calculation left to the potential is one from O2 to O2, of 3.03 Å along ⟨110⟩, with its top at 1.20 eV. Those with no finished band include one from O2 to O2, of 4.28 Å along ⟨100⟩, whose roughly relaxed middle lies at 4.70 eV.", "The potential's own barrier has no value, since the top of a hop that may decide the barrier changes from 2.51 to 1.97 eV between supercells of 60 and 240 atoms. Taken as they stand, its energies give 2.51 eV in this supercell."]}, "run_times": {"this_property": ["The learned potential PET-MAD, relaxations and nudged elastic bands for a vacancy's hops, then single points of the smaller cell in PET-OMat (59 atoms, at least 3 paths, minima and saddles relaxed again with 239 atoms): 4.8 min on 16 vCPUs (AMD EPYC).", "The learned potential PET-MAD, finite-difference Hessian to precondition DFT's steps, 4 runs (59 atoms): 45 to 63 s each on 4 vCPUs (AMD EPYC), summing to 3.6 min.", "r²SCAN single point, 12 runs (59 atoms, 1 k-point, charged cell): 14 to 21 s each on 4 vCPUs (AMD EPYC), summing to 3.5 min.", "Together these used 1.7 vCPU-hours."]}}